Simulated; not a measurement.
{"formula": "Zr5Ir2", "space_group": "C2/c", "property": "optical response and colour of a metal", "method": {"name": "r²SCAN", "program": "dft", "known_error": "In our tests on 21 metals, its reflectance near 633 nm missed the measured one by 4 percentage points in the median, but by 19 to 28 in copper, TiN and AuAl₂, and in an earlier test by 38 in VN."}, "notes": ["The spectrum is that of independent particles, without local fields or spin–orbit coupling. The free electrons' damping isn't calculated, but taken as 0.1 eV. The transitions between bands are smeared by 0.1 eV, and their lifetimes, which would smooth peaks and dips, are left out.", "A reflectance is a flat surface's at normal incidence, and the colour is that of its mirror reflection in daylight. They and ε are means over polarisations. The film is free-standing and has that mean ε, and the sunlight is AM1.5G. The sphere is far smaller than the wavelength, and a value for a range is a mean over photon energy. The dip is the lowest clear local minimum from 390 to 750 nm, and its place is only rough.", "The lowest plasmon is taken as the first energy at which ε₁ rises through zero with an ε₂ under 2, or under 5 if that zero is sharp. The strongest peak of energy loss can lie far higher. Over 8 eV ε₁ often grazes zero, so the plasmon can be many eV wide, and another zero could have counted. Its energy hasn't been tested against measurement."], "structure": {"cell": {"a": 15.271, "b": 6.158, "c": 6.467, "beta": 95.28}, "sites": [["Zr", "4e", 0, 0.0547, 0.25], ["Zr", "8f", 0.0919, 0.3794, 0.9402], ["Zr", "8f", 0.2234, 0.067, 0.2966], ["Ir", "8f", 0.1127, 0.2123, 0.5649]], "relaxed_in": "r²SCAN", "starting_structure": "a guess, made by putting other elements into a known structure and scaling its cell"}, "values": {"unscreened_plasma_energy_of_free_electrons_eV": 1.88, "least_unscreened_plasma_energy_over_polarisations_eV": 1.33, "polarisation_of_plasmon_and_onset": "in the direction in which the crystal conducts best", "lowest_plasmon_eV": 16.08, "interband_onset_eV": null, "reflectance_percent": {"450 nm": 46, "550 nm": 53, "633 nm": 56, "650 nm": 56}, "permittivity_at_633_nm": {"ε1": -0.83, "ε2": 22}, "dip_in_reflectance": {"wavelength_nm": 400, "reflectance_percent": 44}, "interband_ε2": {"0.5 eV": 78, "0.75 eV": 54, "1 eV": 42, "1.25 eV": 37, "1.5 eV": 31, "2 eV": 21, "3 eV": 14, "5 eV": 11}, "plasmonic_quality_−ε1/ε2_at_633_nm": 0.04, "colour_CIELAB": {"L*": 78, "a*": 0, "b*": 6, "C*": 6}, "sunlight_absorbed_by_an_opaque_piece_percent": 43, "daylight_through_a_10_nm_film_percent": 24, "width_of_hyperbolic_range_eV": 0.0, "absorption_of_a_small_sphere_in_water_um2_per_um3": {"400 to 700 nm": 15, "700 to 1350 nm": 4.3}, "mean_interband_ε2_from_800_to_2500_nm": 46}, "ground_state": {"method": "r²SCAN", "program": "dft", "energy_above_hull_meV_per_atom": 82, "magnetic_order": "none"}, "notes_on_the_results": {"notes": ["The free electrons' plasma energy is 1.88 eV (2.3 perpendicular to the ab plane, 1.9 along a and 1.3 along b). The plasmon is given for light polarised in the direction in which the crystal conducts best. That polarisation's ε₁ first rises through zero at 0.56 eV, but with an ε₂ of 70 that is too damped to count as a plasmon. The lowest zero that is sharp, or has little loss, is the plasmon at 16.08 eV.", "For light polarised in the direction in which the crystal conducts best, the ε₂ of the transitions between bands is already over 1 at 0.3 eV, the lowest energy that is looked at, so no onset is given. A clear window, in which it stays under 1 just above the plasmon, is looked for only where the plasmon lies under 5 eV.", "At 633 nm, by axis, ε is −2.3 + 21i at 40° from c, −0.65 + 22i at 35° from a and 0.47 + 22i along b. Depending on the polarisation, the reflectance runs from 54 to 58%, a contrast of 5 points by the unrounded values.", "The absorption of a small sphere of it in water has no strong, clear peak between 0.5 and 5 eV, but rises to 47 μm² per μm³ by 5 eV. The sphere's plasmon needs ε₁ near −3.5 and a small ε₂.", "From 0.3 eV, the lowest energy that is looked at, to 1.83 eV, ε₁ is negative for one polarisation and positive for another, and that is the widest of several such stretches. But to count as hyperbolic it has to be larger in size than ε₂ in both, and no such range is 0.05 eV wide. Within that stretch it comes nearest at 0.40 eV, where ε is −8.9 + 104i nearly perpendicular to the ab plane and 47 + 71i along b."]}, "run_times": {"this_property": ["r²SCAN single point with independent-particle optics (14 atoms, 192 k-points, 251 bands, k·p interpolation between the k-points): 55 s on 16 vCPUs (AMD EPYC)."]}}